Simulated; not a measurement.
{"formula": "LaAuZn2Ge", "space_group": "Imm2", "property": "orbital make-up of the electronic states", "method": {"name": "r²SCAN, with Löwdin's projections of the states", "program": "our DFT code", "known_error": "In our tests on 61 crystals, our DFT code and VASP agreed within 0.05 eV on a centre and 1 point on a share nine times in ten, but another choice of orbitals often changes a share by 10 to 60% of itself, and typically moves a centre by 0.1 eV, or by 0.3 for an early metal's d and 0.7 for a metal's p."}, "notes": ["Our DFT code projects the states on free atoms' orbitals, made orthogonal by Löwdin's method, and our own script averages over energy, so counts and shares are approximate.", "A shell's centre is the mean energy of the middle 80% of its filled states, over all its element's atoms, and its marks are the means around their 10% and 90% points. Its count includes its share of the bonds, so a formally empty shell has one too.", "In our tests against measurement (in arXiv:1505.05245 and arXiv:2007.11150), r²SCAN put the d states of Zn and Cd 1.6 to 3.2 eV too high.", "Energies are from the Fermi level, and states are counted down to −12 eV, or −17 for La 5d, Zn 3d, Ge 4s and Ge 4p. A shell may have gaps between its marks, so its centre is a mean and needn't be a level. Weight in a distant band can pull a mark far out, and the centre too.", "Densities of states are of both spins, and are converged to about 5%, except beside narrow peaks and in dips. Those at the Fermi level are averaged over about 0.1 eV, so beside a steep edge they take in its tail.", "The rest of the states lies in shells that aren't named, such as most elements' outer s, or in no orbital, as between the atoms. Most metals' empty p shells aren't projected on, so their neighbours' counts and shares take in part of that weight.", "The d shell of La is wide enough to take in part of the neighbours' states, so its weight in the filled states and at the Fermi level can be too high.", "The f shell of La is empty in the free atom, so its count is mixed in from other states, and its weight in the filled states and at the Fermi level depends much on the projection.", "These states are calculated without spin–orbit coupling, which would split Au 5d."], "structure": {"cell": {"a": 4.293, "b": 4.339, "c": 10.705}, "sites": [["La", "2a", 0, 0, 0], ["Au", "2b", 0, 0.5, 0.2499], ["Zn", "2a", 0, 0, 0.6187], ["Zn", "2b", 0, 0.5, 0.7476], ["Ge", "2a", 0, 0, 0.3882]], "relaxed_in": "r²SCAN", "starting_structure": "a calculated one from the Alexandria database"}, "values": {"filled_shells": {"La 5d": {"electrons_per_atom": 2.5, "centre_eV": -2.31, "lower_mark_eV": -7.2, "upper_mark_eV": -0.3}, "La 4f": {"electrons_per_atom": 0.2, "centre_eV": -1.8, "lower_mark_eV": -5.7, "upper_mark_eV": -0.2}, "Au 5d": {"electrons_per_atom": 9.6, "centre_eV": -4.94, "lower_mark_eV": -6.3, "upper_mark_eV": -3.5}, "Zn 3d": {"electrons_per_atom": 10.0, "centre_eV": -7.48, "lower_mark_eV": -7.8, "upper_mark_eV": -6.9}, "Ge 4s": {"electrons_per_atom": 1.5, "centre_eV": -8.75, "lower_mark_eV": -10.2, "upper_mark_eV": -3.1}, "Ge 4p": {"electrons_per_atom": 3.5, "centre_eV": -2.85, "lower_mark_eV": -6.3, "upper_mark_eV": -0.8}}, "states_at_the_fermi_level_per_eV_per_atom": 0.33, "mean_states_per_eV_per_atom_in_ranges_from_the_fermi_level": {"−1.5 to 0 eV": 0.5, "−0.3 to 0 eV": 0.35, "0 to 0.3 eV": 0.34, "0 to 1.5 eV": 0.3}, "shares_at_the_fermi_level_percent": {"La 5d": 41, "Ge 4p": 15, "La 4f": 5, "Au 5d": 4, "Ge 4s": 2, "Zn 3d": 1, "the rest": 33}, "states_at_the_fermi_level_per_eV_per_atom_of_its_element": {"La 5d": 0.67, "La 4f": 0.086, "Au 5d": 0.065, "Zn 3d": 0.009, "Ge 4s": 0.03, "Ge 4p": 0.24}}, "ground_state": {"method": "r²SCAN", "program": "our DFT code", "energy_above_hull_meV_per_atom": 39, "magnetic_order": "none"}, "notes_on_the_results": {"notes": ["Within 1.5 eV of the Fermi level the density of states, per eV and atom and averaged over about 0.1 eV, is highest (0.80) at −1.05 eV. It stays above half of that from −1.48 to −0.58 eV. Within 1.5 eV of the Fermi level it is lowest (0.20) at +0.80 eV.", "The remaining notes are on the crystal's structure and ground state.", "The crystal lies 39 meV per atom above another structure of this formula, one built by analogy with a form of BaAuZn₂Ge, in space group I4mm."]}, "run_times": {"this_property": ["Our DFT code, r²SCAN single point with density of states (5 atoms, 9×9×9 k-mesh, 17×17×17 k-mesh for the density of states): 44 s on 16 vCPUs (Intel Xeon)."]}}